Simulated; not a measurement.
{"material": "amorphous P₀.₅Sc₀.₅O₁.₂₂N₀.₅₂ on 4H-SiC", "family": "amorphous insulators on GaN and silicon carbide", "design": {"channel": "4H-SiC", "host": "P", "guest": "Sc", "share": 0.5, "nitrogen": 0.3}, "what": "one cell of amorphous P₀.₅Sc₀.₅O₁.₂₂N₀.₅₂", "formula": "Sc21N22O51P21", "method": "Quenched from the melt with the learned potential PET-MAD, which also gave the vibrations, and relaxed with its cell in r²SCAN (our DFT code). The gap with vibrations is from one snapshot, so its difference from the gap at rest is noisy. A gap is at Γ. It passes over one filled level for every 20 anions, and up to as many empty ones that are spread over fewer than ten atoms. The optical permittivity is from r²SCAN in VASP.", "check_against_measurements": {"summary": "Barriers for holes were compared with 18 photoemission values from three groups, mostly of simple oxides on GaN. A change of insulator within one group's values was 0.63 eV off, against 1.03 eV for predicting no change, but among the metal oxides alone it was hardly better than predicting no change. Barriers for electrons failed the same check (1.6 eV off, no better than no change), and oxynitrides, the interface's own dipole and the other properties are unchecked.", "properties": {"barrier for holes": {"bar": "missed, with an error in a change of 0.63 eV, where 0.5 was allowed and predicting no change gives 1.03", "least_change_taken_as_resolved": "0.65 eV"}}, "failed": {"barrier for electrons": "an error in a change of 1.63 eV, against a bar of 0.50 and 1.60 for predicting no change"}}, "caveats": ["The hybrid's gaps of these glasses can miss those of real films by about 2 eV either way. Silica's is 9.9 eV against a measured 8.9 (Afanas'ev and Stesmans, 2000), and MgO's barriers on GaN are 2.3 eV for holes and 0.1 for electrons, against a measured 1.2 and 2.8 (Supardan and colleagues, 2019)."], "caution": "Some of these results are doubtful; see the notes after them.", "quench_ps": 14.1, "partly_crystallised": false, "density_g_cm3": 2.835, "optical_permittivity_zz": 3.318, "gap_ev": {"r2scan": 3.835, "hse06": 5.018, "dielectric_dependent_pbe0": 6.293, "dielectric_dependent_pbe0_with_vibrations": 6.331}, "cations": {"P": {"anions_around": 4.0, "median_bond_angstrom": 1.581}, "Sc": {"anions_around": 5.667, "median_bond_angstrom": 2.131}}, "largest_force_left_ev_angstrom": 0.028, "structure_from_learned_potential": {"lattice_angstrom": [[11.663, 0.0, 0.0], [0.0, 11.663, 0.0], [0.0, 0.0, 11.663]], "sites_fractional": [["N", 0.0611, 0.2833, 0.2461], ["P", 0.7753, 0.0241, 0.9552], ["N", 0.6241, 0.7771, 0.95], ["N", 0.8413, 0.3595, 0.895], ["P", 0.8416, 0.4292, 0.0173], ["O", 0.8422, 0.7266, 0.9161], ["Sc", 0.1516, 0.1033, 0.9187], ["Sc", 0.6131, 0.4244, 0.534], ["Sc", 0.213, 0.5981, 0.6924], ["O", 0.277, 0.5266, 0.2511], ["O", 0.8858, 0.967, 0.9038], ["P", 0.3775, 0.2275, 0.0988], ["O", 0.2438, 0.2123, 0.1407], ["Sc", 0.9537, 0.19, 0.1217], ["O", 0.9356, 0.0005, 0.634], ["O", 0.6156, 0.6142, 0.5177], ["P", 0.2275, 0.8048, 0.8645], ["Sc", 0.9304, 0.437, 0.2824], ["N", 0.7244, 0.9631, 0.07], ["Sc", 0.3407, 0.4465, 0.3875], ["N", 0.1145, 0.9854, 0.5068], ["N", 0.3581, 0.2061, 0.9594], ["O", 0.4286, 0.3647, 0.5508], ["O", 0.9039, 0.3288, 0.4165], ["O", 0.1279, 0.0038, 0.0734], ["Sc", 0.9059, 0.6845, 0.0887], ["O", 0.7555, 0.4618, 0.6343], ["N", 0.515, 0.4912, 0.3723], ["Sc", 0.8678, 0.3434, 0.5876], ["N", 0.8723, 0.1874, 0.7547], ["O", 0.8745, 0.6498, 0.5891], ["Sc", 0.0311, 0.726, 0.3473], ["N", 0.6514, 0.641, 0.294], ["O", 0.1269, 0.5204, 0.8054], ["O", 0.5457, 0.8423, 0.1361], ["O", 0.3371, 0.817, 0.9329], ["O", 0.2851, 0.1119, 0.5257], ["P", 0.0413, 0.9285, 0.1366], ["Sc", 0.7853, 0.9989, 0.2581], ["N", 0.5801, 0.2504, 0.8663], ["O", 0.2081, 0.7063, 0.3387], ["P", 0.5597, 0.6197, 0.3937], ["Sc", 0.7226, 0.6295, 0.6518], ["N", 0.384, 0.286, 0.7465], ["P", 0.218, 0.0408, 0.4386], ["P", 0.9858, 0.9547, 0.5085], ["Sc", 0.4369, 0.177, 0.5555], ["O", 0.9963, 0.832, 0.0556], ["O", 0.2999, 0.9513, 0.3865], ["O", 0.9102, 0.0175, 0.4193], ["N", 0.0902, 0.6505, 0.5595], ["P", 0.8935, 0.227, 0.8936], ["O", 0.1126, 0.6306, 0.1569], ["O", 0.8931, 0.3572, 0.1174], ["Sc", 0.6618, 0.1411, 0.7527], ["P", 0.0861, 0.5208, 0.5069], ["O", 0.5521, 0.4313, 0.7035], ["O", 0.9977, 0.7764, 0.7151], ["O", 0.761, 0.8378, 0.3317], ["O", 0.1577, 0.9184, 0.8588], ["P", 0.7177, 0.7242, 0.8641], ["P", 0.9791, 0.726, 0.5972], ["O", 0.7586, 0.4289, 0.2928], ["P", 0.4462, 0.2716, 0.8711], ["Sc", 0.9901, 0.179, 0.3875], ["N", 0.417, 0.3587, 0.1241], ["N", 0.1596, 0.1172, 0.3369], ["N", 0.8849, 0.656, 0.2663], ["O", 0.4813, 0.1824, 0.3885], ["O", 0.9395, 0.5274, 0.0105], ["O", 0.6863, 0.5971, 0.8302], ["Sc", 0.4451, 0.7363, 0.0395], ["O", 0.8521, 0.1651, 0.2706], ["Sc", 0.3552, 0.8105, 0.3148], ["P", 0.6612, 0.8387, 0.0697], ["N", 0.8117, 0.1545, 0.9844], ["O", 0.4539, 0.4141, 0.9159], ["O", 0.0848, 0.1076, 0.7521], ["O", 0.358, 0.5102, 0.698], ["O", 0.6357, 0.082, 0.288], ["P", 0.4, 0.4593, 0.0351], ["N", 0.9618, 0.8206, 0.4973], ["P", 0.9767, 0.1235, 0.6835], ["P", 0.7607, 0.7219, 0.2673], ["O", 0.4791, 0.5592, 0.069], ["P", 0.186, 0.2337, 0.2664], ["N", 0.0205, 0.2117, 0.9482], ["P", 0.4236, 0.4003, 0.6824], ["O", 0.7042, 0.2819, 0.5168], ["O", 0.0152, 0.4406, 0.5796], ["N", 0.4511, 0.1374, 0.1682], ["O", 0.9881, 0.1972, 0.5745], ["Sc", 0.7413, 0.2684, 0.3501], ["O", 0.0739, 0.8691, 0.2478], ["O", 0.2557, 0.7559, 0.7465], ["Sc", 0.985, 0.8387, 0.8729], ["O", 0.2744, 0.3034, 0.3329], ["O", 0.5523, 0.1031, 0.6414], ["O", 0.1374, 0.7221, 0.9219], ["N", 0.7149, 0.4704, 0.0407], ["Sc", 0.6558, 0.4195, 0.8746], ["O", 0.6863, 0.0136, 0.8592], ["N", 0.3226, 0.7286, 0.1626], ["P", 0.2307, 0.6447, 0.2175], ["O", 0.0428, 0.5332, 0.3825], ["O", 0.6012, 0.2835, 0.2442], ["P", 0.5356, 0.1681, 0.2696], ["O", 0.2147, 0.4891, 0.5115], ["O", 0.7231, 0.78, 0.7458], ["N", 0.7506, 0.7519, 0.1312], ["Sc", 0.6169, 0.4636, 0.2041], ["O", 0.2797, 0.5003, 0.0064], ["O", 0.9397, 0.0097, 0.1621], ["Sc", 0.1208, 0.5492, 0.9612], ["O", 0.4671, 0.7141, 0.4]]}, "structure_after_r2scan": {"lattice_angstrom": [[11.411, -0.136, -0.054], [-0.136, 11.937, -0.026], [-0.054, -0.026, 11.693]], "sites_fractional": [["N", 0.0696, 0.2765, 0.2531], ["P", 0.7747, 0.0204, 0.959], ["N", 0.6268, 0.7737, 0.9501], ["N", 0.8438, 0.3522, 0.9009], ["P", 0.8463, 0.4215, 0.0231], ["O", 0.8482, 0.7212, 0.9225], ["Sc", 0.1554, 0.1038, 0.9173], ["Sc", 0.6136, 0.4249, 0.5264], ["Sc", 0.2117, 0.5991, 0.6835], ["O", 0.2719, 0.5237, 0.2441], ["O", 0.8843, 0.9653, 0.9047], ["P", 0.3826, 0.2347, 0.0944], ["O", 0.2477, 0.221, 0.1385], ["Sc", 0.9646, 0.1822, 0.1232], ["O", 0.9256, 0.0047, 0.6386], ["O", 0.6081, 0.6171, 0.5223], ["P", 0.226, 0.8016, 0.8611], ["Sc", 0.9464, 0.4108, 0.2847], ["N", 0.7277, 0.957, 0.0736], ["Sc", 0.3373, 0.4559, 0.387], ["N", 0.0853, 0.0188, 0.4843], ["N", 0.3574, 0.2101, 0.9561], ["O", 0.4245, 0.3639, 0.5462], ["O", 0.9112, 0.3132, 0.4195], ["O", 0.129, 0.0118, 0.0707], ["Sc", 0.918, 0.6841, 0.0962], ["O", 0.7586, 0.4641, 0.6261], ["N", 0.5133, 0.4989, 0.3713], ["Sc", 0.8682, 0.3431, 0.5848], ["N", 0.8676, 0.1823, 0.763], ["O", 0.8617, 0.6612, 0.5786], ["Sc", 0.04, 0.7422, 0.3549], ["N", 0.663, 0.6396, 0.3022], ["O", 0.1226, 0.5272, 0.7977], ["O", 0.5462, 0.837, 0.1355], ["O", 0.3396, 0.8128, 0.9287], ["O", 0.2827, 0.0958, 0.5354], ["P", 0.0486, 0.9309, 0.1377], ["Sc", 0.7812, 0.004, 0.2581], ["N", 0.581, 0.2525, 0.8626], ["O", 0.2117, 0.6997, 0.3339], ["P", 0.5618, 0.6245, 0.3947], ["Sc", 0.7171, 0.623, 0.6562], ["N", 0.3821, 0.2866, 0.7414], ["P", 0.2156, 0.0377, 0.4375], ["P", 0.9637, 0.9643, 0.5105], ["Sc", 0.4318, 0.1773, 0.5595], ["O", 0.999, 0.8373, 0.0573], ["O", 0.2807, 0.9334, 0.3996], ["O", 0.876, 0.0222, 0.4302], ["N", 0.0817, 0.6604, 0.5477], ["P", 0.8938, 0.2232, 0.8998], ["O", 0.1105, 0.6289, 0.1475], ["O", 0.9045, 0.3493, 0.1176], ["Sc", 0.6606, 0.1373, 0.7582], ["P", 0.0785, 0.531, 0.4996], ["O", 0.5534, 0.4335, 0.6981], ["O", 0.9929, 0.7756, 0.7139], ["O", 0.7472, 0.8477, 0.3247], ["O", 0.1584, 0.9132, 0.8569], ["P", 0.7216, 0.7175, 0.8686], ["P", 0.9713, 0.7331, 0.5938], ["O", 0.7683, 0.4179, 0.2921], ["P", 0.4454, 0.274, 0.8662], ["Sc", 0.0013, 0.1649, 0.3919], ["N", 0.4257, 0.3633, 0.117], ["N", 0.1817, 0.1168, 0.3304], ["N", 0.8947, 0.6852, 0.273], ["O", 0.4621, 0.1562, 0.3895], ["O", 0.94, 0.5235, 0.0158], ["O", 0.6872, 0.5922, 0.8372], ["Sc", 0.4463, 0.7323, 0.0346], ["O", 0.8594, 0.1638, 0.267], ["Sc", 0.3559, 0.8106, 0.3098], ["P", 0.6646, 0.8329, 0.0709], ["N", 0.8142, 0.1482, 0.9913], ["O", 0.4561, 0.4131, 0.9093], ["O", 0.084, 0.1045, 0.7546], ["O", 0.3532, 0.5043, 0.6952], ["O", 0.6391, 0.0995, 0.2898], ["P", 0.4023, 0.4598, 0.0276], ["N", 0.9628, 0.8324, 0.5002], ["P", 0.9721, 0.1251, 0.6894], ["P", 0.7631, 0.732, 0.2684], ["O", 0.481, 0.5616, 0.0568], ["P", 0.1992, 0.234, 0.2678], ["N", 0.0256, 0.21, 0.9493], ["P", 0.4221, 0.4, 0.6774], ["O", 0.7025, 0.2845, 0.5154], ["O", 0.0093, 0.4527, 0.5754], ["N", 0.4563, 0.1473, 0.1633], ["O", 0.9853, 0.2002, 0.584], ["Sc", 0.7444, 0.2592, 0.3507], ["O", 0.0958, 0.8732, 0.2436], ["O", 0.2525, 0.7532, 0.7433], ["Sc", 0.9823, 0.8385, 0.8731], ["O", 0.2877, 0.308, 0.3329], ["O", 0.55, 0.1061, 0.6425], ["O", 0.1336, 0.7211, 0.9199], ["N", 0.7164, 0.4577, 0.0472], ["Sc", 0.6574, 0.4175, 0.8791], ["O", 0.6796, 0.0129, 0.866], ["N", 0.3251, 0.7238, 0.1602], ["P", 0.2298, 0.6404, 0.2121], ["O", 0.0383, 0.5319, 0.3746], ["O", 0.5828, 0.2936, 0.2782], ["P", 0.5273, 0.1721, 0.2777], ["O", 0.2111, 0.5042, 0.5082], ["O", 0.7287, 0.7704, 0.7505], ["N", 0.7519, 0.7463, 0.1307], ["Sc", 0.6232, 0.4618, 0.212], ["O", 0.2778, 0.4934, 0.9996], ["O", 0.9477, 0.0065, 0.1757], ["Sc", 0.1183, 0.5497, 0.9546], ["O", 0.4702, 0.7177, 0.3938]]}, "notes_on_the_results": {"known_limit": "Against 12 measured cases on GaN and SiC, ten of this method's conduction edges were within about 0.8 eV, as often high as low. MgO's was about 3 eV too low, and that of an oxide of Al and Ti 1.5 eV too high. So a change in the barrier for electrons between insulators was no better than predicting none. "}, "run_times": ["r²SCAN and HSE06 on the channel's crystal in our DFT code (8 atoms): 8 s on 16 vCPUs (Intel Xeon).", "melt, quench and vibrations of the glass with PET-MAD, 6 runs (115 atoms): 2,564 to 2,860 s each on 4 vCPUs (AMD EPYC).", "r²SCAN relaxation of the glass in our DFT code, 6 runs (115 atoms): 207 to 854 s each on 16 vCPUs (AMD EPYC, Intel Xeon).", "levels of the glass in our DFT code, once with HSE06 and twice with dielectric-dependent PBE0, 6 runs (115 atoms): 261 to 494 s each on 16 vCPUs (AMD EPYC).", "melt and quench of the insulator on the channel with PET-MAD, 10 runs (288 atoms): 838 to 5,578 s each on 16 vCPUs (AMD EPYC, Intel Xeon).", "r²SCAN relaxation of the stack in our DFT code, 10 runs (384 atoms): 232 to 477 s each on 16 vCPUs (AMD EPYC, Intel Xeon)."]}